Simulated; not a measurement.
{"formula": "BaYCuTe3", "space_group": "Cmcm", "property": "band gap under pressure", "method": {"name": "r²SCAN+rVV10, from cells of slightly less and more volume with the shape and atoms relaxed, at 0 K", "program": "dft", "known_error": "In our tests of r²SCAN on nine mostly stiff crystals without moments, the gap's dE/d ln V was on average 1.0 eV from the measured one and its dE/dP 7 meV per GPa, though a soft crystal's error per GPa can be many times that."}, "notes": ["The slopes leave out spin–orbit coupling, which can change them.", "The remaining notes are on the crystal's structure and ground state.", "r²SCAN+rVV10 puts Cu's and Ag's filled d levels too high, so such a compound's gap is typically 0.6 to 1.1 eV too narrow, and can close.", "With spin–orbit coupling a gap in r²SCAN+rVV10 is usually too narrow, so it needn't be nearer the real one than the gap without."], "caution": "Some of these results are doubtful; see the notes after them.", "structure": {"cell": {"a": 4.41, "b": 14.79, "c": 11.355}, "sites": [["Ba", "4c", 0, 0.2507, 0.25], ["Y", "4a", 0, 0, 0], ["Cu", "4c", 0, 0.5334, 0.25], ["Te", "4c", 0, 0.9306, 0.25], ["Te", "8f", 0, 0.3625, 0.5613]], "relaxed_in": "r²SCAN+rVV10", "starting_structure": "a measured one from the Crystallography Open Database"}, "values": {"gap_slope_with_pressure_meV_per_GPa": -48.0, "gap_slope_with_log_volume_eV": 2.0, "least_direct_gap_slope_with_log_volume_eV": 0.73, "hydrostatic_bulk_modulus_GPa": 41.7}, "ground_state": {"method": "r²SCAN+rVV10", "program": "dft", "energy_above_hull_meV_per_atom": 0, "band_gap_eV": 0.75, "band_gap_with_spin_orbit_eV": 0.56, "magnetic_order": "none"}, "notes_on_the_results": {"notes": ["With 2% less and more volume (steps of 0.02 in ln V), and the shape and atoms relaxed, the pressure changes by +0.87 and −0.80 GPa, which is a bulk modulus of 41.7 GPa. Each 1% of volume changes a by 0.27%, b by 0.43% and c by 0.30%.", "The r²SCAN+rVV10 gap changes by −41 meV when squeezed and by +39 meV when stretched, so dE/d ln V is 2.00 eV and dE/dP is −48.0 meV per GPa.", "The least direct gap changes by −16 meV when squeezed and by +13 meV when stretched, so its dE/d ln V is 0.73 eV and its dE/dP is −17.4 meV per GPa.", "A slope of under 1 eV in the volume is within the method's error, so even its sign is unsure."]}, "run_times": {"this_property": ["r²SCAN+rVV10 relaxation in a fixed cell, 6 runs (12 atoms, 120 k-points): from 11 s (1 step) to 24 s (4 steps) on 16 vCPUs (AMD EPYC), summing to 1.7 min.", "r²SCAN+rVV10 single point with band energies, 3 runs (12 atoms, 80 k-points, bands at 54 k-points): 11 to 13 s each on 16 vCPUs (AMD EPYC), summing to 35 s.", "Together these used 36 vCPU-minutes."]}}